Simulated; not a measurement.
{"formula": "CdBeS2", "space_group": "Pna2_1", "property": "point defect", "of": {"defect": "Al on Be's site"}, "method": {"name": "HSE06 supercell at one k-point, with the atoms held where r²SCAN left them after a search in PBEsol, and corrected for its size", "program": "VASP 6.6.1, with our DFT code for the band gap and the permittivities, and pydefect 0.10.1 for the correction"}, "notes": ["Charges from +1 to −1 were calculated, in a supercell of 64 atoms whose images lie 11.8 Å apart. There, at one mean-value k-point, away from Γ, VASP relaxed twelve defect structures with PBEsol, and then, with r²SCAN, the best at each charge that the defect held. A relaxation stops, often at its first step in the second functional, once it is predicted to gain under 4 meV more in the first or 8 meV in the second, and that gain is counted. One that runs out of steps may have up to 50 meV left. The size correction (after Kumagai and Oba) uses a static permittivity of 8.5 to 9.1 by axis.", "Only the nearest neighbours are listed, so longer bonds may be left out.", "The remaining notes are on the crystal's structure and ground state.", "The gap in r²SCAN is typically 20 to 30% too narrow, by our tests."], "caution": "Some of these results are doubtful; see the notes after them.", "values": {"host_band_gap_eV": 3.6, "stable_charges": [1, -1], "further_charges_may_be_stable": true, "transition_levels": [{"charges": "+1/-1", "above_valence_band_eV": 3.52, "below_conduction_band_eV": 0.07}]}, "structure": {"cell": {"a": 6.443, "b": 7.657, "c": 6.196}, "sites": [["Cd", "4a", 0.0892, 0.1223, 0], ["Be", "4a", 0.0707, 0.6257, 0.0008], ["S", "4a", 0.0502, 0.596, 0.6592], ["S", "4a", 0.1111, 0.1543, 0.5927]], "relaxed_in": "r²SCAN", "starting_structure": "a calculated one from the Alexandria database"}, "ground_state": {"method": "r²SCAN", "program": "our DFT code", "energy_above_hull_meV_per_atom": 31, "magnetic_order": "none"}, "notes_on_the_results": {"notes": ["VASP then ran HSE06 on two of the defect's structures and on the perfect cell, with the atoms held. Those are the states that were stable in r²SCAN or might become so, and the hybrid hasn't tested any other charge. The valence-band top is the perfect cell's highest level, moved by r²SCAN's step from its k-point to the true top, and the gap of 3.6 eV is HSE06's by our DFT code.", "As the Fermi level rises through the gap, the defect's charge goes from +1 to −1. (+1/−1) lies 3.52 eV above the valence-band top and 0.07 eV below the conduction-band bottom. It takes more than one electron at once, but there the charge 0 lies 0.02 eV higher by a hydrogen-like estimate, so near that a negative U isn't shown.", "Counting from the valence-band top, the study from r²SCAN's energies, in the same gap, has (+1/−1) at 3.52 eV.", "At a charge of +1, it has 4 S at 2.23 Å, where Be had 4 S at 2.11 to 2.14 Å. At a charge of −1, it has 3 S at 2.22 to 2.30 Å and 1 Cd at 2.59 Å, where Be had 4 S at 2.11 to 2.14 Å (of which 1 S is now 2.80 Å away), and lies 0.7 Å off the site, and one S atom has moved 1.1 Å off its site.", "The level (+1/−1) lies so near the conduction-band bottom that the charge −1 may not be stable. HSE06 often makes so wide a gap too narrow, by a few tenths of an eV or, in the widest, by over 2 eV, so levels may lie further from one edge or both than is given, and one just inside the true gap may be missed."], "on_the_method": {"known_error": "Twenty donors' levels were 0.13 eV from measured ones on average, but the eight deeper than 0.1 eV were 0.3 off and the worst 1.2."}}, "run_times": {"this_property": ["Our DFT code, r²SCAN single point (16 atoms, 36 k-points): 12 s on 4 vCPUs (AMD EPYC).", "Our DFT code, HSE06 single point (16 atoms, 3×3×3 k-mesh): 41 s on 16 vCPUs (AMD EPYC).", "Our DFT code, r²SCAN single point with band energies (16 atoms, 64 k-points, bands at 4 k-points): 17 s on 4 vCPUs (AMD EPYC).", "Our DFT code, r²SCAN DFPT Γ-point phonons, permittivity and Born charges with their ground state (16 atoms, 36 k-points, further k-points of its own for the field's response): 2.8 min on 4 vCPUs (Intel Xeon 6975P-C).", "pydefect, finite-size charge corrections, 20 runs: 2 to 3 s each on 4 vCPUs, summing to 48 s.", "Its runs, timed or not, include those on the perfect crystal, and the semilocal search for the defect's structures."]}}